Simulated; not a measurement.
{"material": "amorphous SiO₂/largely crystalline HfO₂ with an oxide layer of 50% Be and 50% Zr", "family": "dipole layers between amorphous silica and largely crystalline hafnia", "design": {"dopant": "Zr", "codopant": "Be", "share": 50}, "added_cations_1e14_per_cm2": {"Be": 3.63, "Zr": 3.63}, "method": "Learned potentials made this structure. NEP89 quenched the two films, and PET-MAD relaxed them, and then, with every mass set to 25 u, melted the middle of the stack at 5000 K, held it at 3200 K for 4.5 ps, cooled it to 1400 K in 9 ps and then to 100 K, and relaxed it. r²SCAN at 500 eV (PAW, Γ point, dipole correction) then relaxed it for up to 12 steps, towards 0.12 eV/Å. Atoms tagged 0 stayed where the potentials put them, and those tagged 2 moved as one body. The undoped stacks' and crystalline oxides' values were calculated beforehand in the DFT code, with the same PAW files. A threshold shift is the vacuum step of a blank, which is the same stack with a layer of HfO₂, less this stack's.", "check_against_measurements": "This method missed its check: for six elements, differences between mean shifts were 0.32 V off, where 0.25 was allowed and predicting no change gives 0.44. That supports a large change's direction, and not its size. The other quantities are unchecked. No measured shift was compared for Be. No measured shift was compared for Zr.", "limits": "There is no silicon channel, gate metal or fixed charge, and the layer was put at the interface by hand. The potentials have no explicit long-range electrostatics. PET-MAD's energies favour large dipoles more than r²SCAN's do, so it probably exaggerates differences between layers. The slab's free faces can set its gap. The melt's height is fixed by an assumed volume for each oxide, which the added thickness mostly repeats.", "note": "This is one small glass. Its step scatters from glass to glass by 0.6 to 1.2 V, depending on the layer, so only the mean of many is a prediction. A state's shares are as the DFT code divides it among the atoms, and another division would give other shares.", "zero_of_the_shifts": "The blank only adds HfO₂ to HfO₂, which should shift nothing, yet its vacuum step lies 0.26 ± 0.05 V from that of the stack with no layer, for an unknown cause. So the zero of these shifts is unsure by about that much, and those from the blank were mostly more negative than the measured ones.", "threshold_shift_of_all_cells_V": {"mean": 0.034, "standard_error": 0.067, "cells": 128, "mean_from_the_stack_with_no_layer": 0.299}, "r2SCAN": {"vacuum_step_hafnia_less_silica_eV": -1.541, "slab_gap_eV": 3.904, "highest_filled_state_shares": {"Si": 0.02, "O": 0.92, "Hf": 0.04, "Zr": 0.0, "Be": 0.01}, "lowest_empty_state_shares": {"Si": 0.0, "O": 0.35, "Hf": 0.21, "Zr": 0.42, "Be": 0.01}, "threshold_shift_V": 0.015, "largest_force_left_eV_per_angstrom": 0.107, "dopants": {"Be": {"effective_coordination_number": 2.97, "oxygen_bond_angstrom": 1.546, "share_of_its_oxygens_on_Si": 0.58, "share_of_its_oxygens_on_Hf": 0.25}, "Zr": {"effective_coordination_number": 4.86, "oxygen_bond_angstrom": 2.059, "share_of_its_oxygens_on_Si": 0.33, "share_of_its_oxygens_on_Hf": 0.44}}, "Si_O_Si_bridges": 43, "oxygens_on_one_Si": 10, "O_O_bonds": 0}, "structure_from_the_learned_potentials": {"cell_angstrom": [10.5, 10.5, 29.0], "elements": "Si Si O O Si O Si O Si Si O O O O O O Si O O Si O O Si O O O O O Si O O O O Si O O Si Si O O Si O Si Si O O Si Si O O O O O O Si O O O O O O O Si O O Si O Si Si O O Si O O O Hf Hf O Hf Hf O Hf Hf O O O O O O Hf O O O O O O O O O Hf Hf O O O Hf Hf O O O Hf O O O O Hf O Hf O O Hf Hf O Hf Hf Hf Hf O O O O O Hf O Hf O O O O O Hf O O O Hf O Zr Zr O Be Be Zr O O O O O O O O O Be O Be Zr", "tags": "10101111000111100010000110110000000110011110001110101001110001100001000111221222111212212211122122212112111212222121112212112121112222112121112211111111111111111111", "positions_angstrom": [[0.828, 3.706, 12.195], [3.743, 7.962, 6.464], [9.174, 0.75, 12.468], [6.683, 7.696, 8.359], [9.395, 6.261, 12.296], [1.228, 7.809, 9.8], [5.564, 9.577, 12.37], [2.711, 5.621, 9.529], [7.82, 4.75, 7.517], [2.595, 2.684, 7.793], [5.491, 1.182, 6.63], [4.158, 1.577, 10.797], [5.15, 6.45, 13.148], [5.654, 0.327, 13.372], [5.727, 10.032, 10.83], [7.615, 5.301, 9.035], [2.109, 6.927, 8.773], [10.08, 1.79, 8.629], [6.153, 6.768, 10.748], [6.416, 6.373, 9.243], [4.412, 10.348, 8.592], [3.906, 3.559, 8.112], [4.159, 0.345, 7.056], [9.74, 9.299, 10.823], [6.72, 8.442, 12.66], [9.396, 4.462, 7.353], [4.758, 2.859, 13.007], [4.083, 8.924, 12.697], [6.806, 7.455, 6.747], [1.114, 6.364, 7.641], [6.284, 1.548, 9.126], [2.072, 2.208, 9.229], [2.573, 7.153, 5.612], [4.028, 4.717, 9.233], [5.128, 5.672, 8.58], [0.111, 3.132, 10.853], [10.107, 8.047, 9.899], [6.64, 1.864, 7.561], [7.368, 5.939, 6.491], [3.197, 4.016, 17.686], [1.772, 2.462, 14.711], [0.05, 5.129, 12.416], [10.342, 10.387, 11.872], [9.496, 8.738, 6.819], [3.752, 9.564, 6.164], [1.523, 3.654, 7.12], [5.808, 1.883, 13.808], [0.618, 1.929, 9.887], [4.575, 4.125, 10.631], [0.493, 5.216, 5.424], [7.8, 5.947, 12.628], [6.892, 3.44, 7.284], [2.851, 3.632, 15.04], [9.544, 8.254, 8.38], [1.056, 6.641, 6.049], [9.47, 6.816, 10.767], [0.674, 9.553, 13.09], [0.878, 0.695, 10.903], [3.296, 7.754, 8.028], [2.926, 1.389, 6.902], [8.011, 1.134, 7.164], [2.51, 1.152, 14.083], [3.948, 2.99, 11.61], [10.473, 7.84, 5.866], [5.292, 7.533, 6.131], [9.605, 1.288, 7.135], [10.063, 10.273, 6.754], [5.118, 0.653, 9.845], [0.107, 3.94, 6.416], [7.954, 8.522, 6.277], [10.096, 2.412, 6.027], [6.46, 6.841, 12.318], [5.79, 7.526, 17.976], [5.818, 9.304, 19.874], [1.916, 4.011, 21.759], [8.635, 0.51, 23.141], [10.081, 0.299, 16.165], [4.634, 7.516, 21.566], [3.388, 0.512, 23.151], [6.049, 2.262, 22.04], [3.254, 2.35, 19.612], [1.86, 9.308, 18.123], [1.787, 2.254, 18.188], [9.886, 4.014, 21.555], [0.577, 2.262, 19.913], [9.885, 0.513, 21.559], [4.684, 2.265, 23.517], [0.545, 9.175, 19.822], [4.634, 0.516, 21.563], [0.802, 5.762, 22.041], [0.658, 7.448, 17.928], [8.463, 9.254, 19.725], [9.199, 1.414, 14.996], [9.883, 7.513, 21.556], [1.915, 7.514, 21.761], [0.513, 0.528, 18.097], [9.933, 2.265, 23.515], [7.493, 9.263, 23.565], [7.492, 5.758, 23.57], [7.097, 9.298, 18.177], [6.049, 9.262, 22.043], [5.027, 5.75, 15.94], [5.66, 0.228, 17.679], [2.242, 2.262, 23.576], [9.7, 7.558, 19.369], [9.507, 0.572, 19.455], [9.631, 7.285, 13.564], [2.243, 9.263, 23.575], [8.599, 2.34, 19.274], [3.387, 7.512, 23.153], [7.164, 0.512, 21.749], [4.634, 4.02, 21.565], [1.914, 0.512, 21.763], [3.264, 5.775, 19.634], [0.802, 2.262, 22.044], [5.708, 2.231, 19.943], [6.958, 5.76, 17.939], [5.806, 5.76, 19.884], [9.934, 9.258, 23.515], [8.638, 7.509, 23.142], [9.704, 3.928, 19.499], [7.491, 2.26, 23.564], [4.484, 0.586, 19.394], [4.418, 7.514, 19.498], [0.801, 9.261, 22.044], [1.799, 5.769, 18.308], [7.165, 4.012, 21.75], [1.471, 9.621, 16.037], [0.618, 4.094, 18.03], [3.027, 0.596, 17.883], [7.161, 7.51, 21.757], [3.387, 4.012, 23.152], [9.933, 5.76, 23.512], [8.637, 4.01, 23.14], [0.533, 5.838, 19.923], [6.584, 8.348, 15.709], [4.684, 5.763, 23.527], [8.575, 0.086, 17.576], [2.241, 5.763, 23.572], [4.589, 3.925, 19.465], [4.244, 9.797, 15.65], [8.549, 5.59, 19.169], [4.686, 9.265, 23.521], [6.047, 5.76, 22.048], [2.437, 3.543, 11.9], [4.506, 3.894, 16.081], [8.271, 7.429, 15.492], [9.542, 9.036, 15.26], [8.585, 1.58, 13.624], [10.193, 8.666, 13.913], [2.633, 9.714, 14.385], [1.125, 2.0, 16.141], [8.388, 7.72, 17.653], [5.835, 4.056, 17.824], [7.274, 2.379, 13.581], [3.188, 7.519, 17.637], [5.269, 1.924, 15.428], [0.657, 2.968, 13.63], [7.892, 5.632, 16.192], [3.185, 7.598, 14.588], [4.04, 7.462, 13.296], [3.298, 9.238, 19.579], [5.023, 0.51, 16.262], [4.607, 7.712, 16.048]]}, "structure_after_r2SCAN": {"cell_angstrom": [10.5, 10.5, 29.0], "elements": "Si Si O O Si O Si O Si Si O O O O O O Si O O Si O O Si O O O O O Si O O O O Si O O Si Si O O Si O Si Si O O Si Si O O O O O O Si O O O O O O O Si O O Si O Si Si O O Si O O O Hf Hf O Hf Hf O Hf Hf O O O O O O Hf O O O O O O O O O Hf Hf O O O Hf Hf O O O Hf O O O O Hf O Hf O O Hf Hf O Hf Hf Hf Hf O O O O O Hf O Hf O O O O O Hf O O O Hf O Zr Zr O Be Be Zr O O O O O O O O O Be O Be Zr", "tags": "10101111000111100010000110110000000110011110001110101001110001100001000111221222111212212211122122212112111212222121112212112121112222112121112211111111111111111111", "positions_angstrom": [[0.89, 3.637, 12.162], [3.743, 7.962, 6.464], [9.273, 0.747, 12.444], [6.683, 7.696, 8.359], [9.498, 6.19, 12.223], [1.242, 7.835, 9.787], [5.695, 9.512, 12.269], [2.711, 5.62, 9.536], [7.82, 4.75, 7.517], [2.595, 2.684, 7.793], [5.491, 1.182, 6.63], [4.188, 1.515, 10.794], [5.286, 6.426, 13.17], [5.793, 0.267, 13.258], [5.829, 9.98, 10.738], [7.615, 5.301, 9.035], [2.109, 6.927, 8.773], [10.08, 1.79, 8.629], [6.169, 6.724, 10.756], [6.416, 6.373, 9.243], [4.412, 10.348, 8.592], [3.906, 3.559, 8.112], [4.159, 0.345, 7.056], [9.71, 9.227, 10.849], [6.863, 8.4, 12.576], [9.396, 4.462, 7.353], [4.861, 2.813, 12.955], [4.217, 8.846, 12.564], [6.806, 7.455, 6.747], [1.114, 6.364, 7.641], [6.284, 1.548, 9.126], [2.072, 2.208, 9.229], [2.573, 7.153, 5.612], [4.028, 4.717, 9.233], [5.128, 5.672, 8.58], [0.136, 3.067, 10.849], [10.118, 8.023, 9.88], [6.64, 1.864, 7.561], [7.368, 5.939, 6.491], [3.363, 3.825, 17.534], [1.89, 2.367, 14.585], [0.159, 5.078, 12.373], [10.387, 10.335, 11.825], [9.496, 8.738, 6.819], [3.752, 9.564, 6.164], [1.523, 3.654, 7.12], [5.924, 1.813, 13.708], [0.629, 1.885, 9.864], [4.594, 4.097, 10.611], [0.493, 5.216, 5.424], [7.908, 5.903, 12.598], [6.892, 3.44, 7.284], [2.935, 3.561, 14.905], [9.544, 8.254, 8.38], [1.056, 6.641, 6.049], [9.534, 6.733, 10.695], [0.765, 9.507, 13.008], [0.898, 0.6, 10.804], [3.296, 7.754, 8.028], [2.926, 1.389, 6.902], [8.011, 1.134, 7.164], [2.636, 1.084, 13.911], [4.008, 2.938, 11.582], [10.473, 7.84, 5.866], [5.292, 7.533, 6.131], [9.605, 1.288, 7.135], [10.063, 10.273, 6.754], [5.152, 0.62, 9.826], [0.107, 3.94, 6.416], [7.954, 8.522, 6.277], [10.096, 2.412, 6.027], [6.57, 6.799, 12.297], [5.939, 7.374, 17.784], [5.986, 9.139, 19.698], [2.097, 3.849, 21.567], [8.817, 0.348, 22.949], [10.201, 0.21, 16.027], [4.815, 7.353, 21.373], [3.57, 0.35, 22.958], [6.231, 2.099, 21.848], [3.429, 2.18, 19.45], [2.025, 9.149, 17.941], [1.963, 2.097, 18.027], [10.068, 3.852, 21.362], [0.753, 2.11, 19.735], [10.066, 0.351, 21.366], [4.866, 2.103, 23.325], [0.715, 9.01, 19.628], [4.816, 0.354, 21.37], [0.984, 5.6, 21.848], [0.806, 7.281, 17.731], [8.627, 9.08, 19.572], [9.265, 1.392, 14.971], [10.065, 7.351, 21.363], [2.096, 7.352, 21.568], [0.682, 0.372, 17.936], [10.114, 2.102, 23.322], [7.674, 9.101, 23.372], [7.673, 5.596, 23.377], [7.258, 9.141, 18.02], [6.231, 9.1, 21.85], [5.112, 5.617, 15.791], [5.818, 0.051, 17.502], [2.423, 2.1, 23.384], [9.862, 7.392, 19.18], [9.675, 0.406, 19.289], [9.783, 7.22, 13.463], [2.424, 9.1, 23.383], [8.778, 2.179, 19.114], [3.568, 7.35, 22.96], [7.346, 0.35, 21.557], [4.816, 3.857, 21.373], [2.096, 0.35, 21.57], [3.432, 5.621, 19.424], [0.983, 2.1, 21.852], [5.888, 2.071, 19.742], [7.112, 5.607, 17.756], [5.979, 5.602, 19.691], [10.115, 9.096, 23.323], [8.82, 7.346, 22.949], [9.877, 3.764, 19.31], [7.672, 2.097, 23.371], [4.651, 0.424, 19.211], [4.577, 7.356, 19.307], [0.982, 9.099, 21.851], [1.956, 5.613, 18.113], [7.346, 3.85, 21.558], [1.604, 9.504, 15.86], [0.791, 3.935, 17.845], [3.201, 0.439, 17.7], [7.342, 7.348, 21.565], [3.568, 3.85, 22.959], [10.115, 5.597, 23.32], [8.819, 3.847, 22.947], [0.713, 5.68, 19.732], [6.723, 8.19, 15.527], [4.866, 5.601, 23.334], [8.728, -0.068, 17.441], [2.423, 5.6, 23.379], [4.767, 3.753, 19.273], [4.38, 9.674, 15.482], [8.724, 5.422, 18.966], [4.868, 9.102, 23.329], [6.229, 5.598, 21.856], [2.494, 3.469, 11.88], [4.63, 3.758, 15.913], [8.417, 7.294, 15.326], [9.634, 8.965, 15.146], [8.679, 1.57, 13.592], [10.314, 8.602, 13.826], [2.758, 9.636, 14.232], [1.279, 1.85, 16.004], [8.529, 7.56, 17.492], [5.991, 3.911, 17.623], [7.372, 2.366, 13.503], [3.34, 7.394, 17.453], [5.376, 1.791, 15.314], [0.71, 2.878, 13.577], [8.018, 5.501, 16.0], [3.253, 7.52, 14.44], [4.13, 7.398, 13.18], [3.463, 9.082, 19.4], [5.143, 0.369, 16.118], [4.749, 7.576, 15.852]]}, "run_times": ["melt and quench of 2 cells with the learned potential PET-MAD, 64 runs (164 atoms): 2,131 to 5,766 s each on 4 vCPUs (AMD EPYC, Intel Xeon).", "r²SCAN relaxation, 128 runs (164 atoms): 101 to 643 s each on 16 vCPUs (AMD EPYC, Intel Xeon).", "HSE06 single point, 4 runs (164 atoms): 531 to 794 s each on 16 vCPUs (AMD EPYC, Intel Xeon)."]}